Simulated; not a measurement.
{"formula": "PtSe2", "space_group": "P-3m1", "property": "the optical frequencies, with the atoms that move in each", "method": {"name": "lattice dynamics at Γ, starting from the crystal as relaxed in r²SCAN-L", "program": "VASP 6.6.1", "run_in": "r²SCAN-L", "as_run": ["VASP calculated the vibrations at Γ from displacements in r²SCAN-L, for the relaxed crystal."], "in_general": "The harmonic frequencies at the zone centre of the primitive cell are calculated in the ground state's own method and magnetic order, for a metal or an insulator. They leave out the longitudinal shift, anharmonicity and the rest of the zone, so they can't show that a crystal is stable. Against 15 or more crystals' measurements, r²SCAN's and HSE06's highest frequency was typically 2 or 3% off, more if soft. Our DFT code gives the force constants, or VASP the forces on displaced atoms, from which our own scripts take them. The scripts impose the crystal's symmetry and the acoustic sum rule, and find the modes."}, "notes": ["VASP calculated the vibrations at Γ from displacements in r²SCAN-L, for the relaxed crystal."], "structure": {"cell": {"a": 3.737, "c": 5.771}, "sites": [["Pt", "1a", 0, 0, 0], ["Se", "2d", "1/3", "2/3", 0.2297]], "relaxed_in": "r²SCAN-L", "starting_structure": "a measured one from the Crystallography Open Database"}, "values": {"lowest_optical_vibration_at_Γ_in_cm⁻¹": 169, "highest_vibration_at_Γ_without_the_longitudinal_shift_in_cm⁻¹": 222}, "notes_on_the_results": {"notes": ["Optical vibrations at Γ in cm⁻¹, each with the element that has the largest share of its kinetic energy: 169 (×2, 100% Se), 198 (100% Se), 209 (×2, 55% Se), 222 (55% Se). In a polar crystal these are the transverse frequencies.", "Each element's frequency in cm⁻¹, if one of its atoms moved in every primitive cell, all in step, with the other atoms held, as a root mean square over sites and directions: Pt 143 and Se 169. That leaves out the forces between an atom and its own copies, the nearest 3.7 Å away, so an atom that moved alone could be far faster. The root mean square of all the frequencies at Γ, with the three acoustic ones as zero, is 161 cm⁻¹."]}, "run_times": {"this_calculation": ["VASP, r²SCAN-L forces in one displaced cell for Γ phonons, 3 runs (3 atoms, 700 k-points): 77 s to 2.0 min each on 16 vCPUs (AMD EPYC), summing to 5.3 min."]}}